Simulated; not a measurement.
{"formula": "Y6Zn2In", "space_group": "Immm", "property": "optical response and colour of a metal", "method": {"name": "r²SCAN", "program": "dft", "known_error": "In our tests on 21 metals, its reflectance near 633 nm missed the measured one by 4 percentage points in the median, but by 19 to 28 in copper, TiN and AuAl₂, and in an earlier test by 38 in VN."}, "notes": ["The spectrum is that of independent particles, without local fields or spin–orbit coupling. The free electrons' damping isn't calculated, but taken as 0.1 eV. The transitions between bands are smeared by 0.1 eV, and their lifetimes, which would smooth peaks and dips, are left out.", "A reflectance is a flat surface's at normal incidence, and the colour is that of its mirror reflection in daylight. They and ε are means over polarisations. The film is free-standing and has that mean ε, and the sunlight is AM1.5G. The sphere is far smaller than the wavelength, and a value for a range is a mean over photon energy.", "The lowest plasmon is taken as the first energy at which ε₁ rises through zero with an ε₂ under 2, or under 5 if that zero is sharp. The strongest peak of energy loss can lie far higher. Over 8 eV ε₁ often grazes zero, so the plasmon can be many eV wide, and another zero could have counted. Its energy hasn't been tested against measurement."], "structure": {"cell": {"a": 9.812, "b": 9.726, "c": 10.427}, "sites": [["Y", "8l", 0, 0.204, 0.1822], ["Y", "8m", 0.2978, 0, 0.236], ["Y", "8n", 0.3149, 0.2791, 0], ["Zn", "4e", 0.1405, 0, 0], ["Zn", "4i", 0, 0, 0.3801], ["In", "2b", 0, 0.5, 0.5], ["In", "2d", 0.5, 0, 0.5]], "relaxed_in": "r²SCAN", "starting_structure": "a calculated one from the Alexandria database"}, "values": {"unscreened_plasma_energy_of_free_electrons_eV": 1.58, "least_unscreened_plasma_energy_over_polarisations_eV": 1.26, "polarisation_of_plasmon_and_onset": "along c", "lowest_plasmon_eV": 12.41, "interband_onset_eV": null, "reflectance_percent": {"450 nm": 45, "550 nm": 51, "633 nm": 58, "650 nm": 60}, "permittivity_at_633_nm": {"ε1": -6.2, "ε2": 13}, "interband_ε2": {"0.5 eV": 67, "0.75 eV": 43, "1 eV": 33, "1.25 eV": 31, "1.5 eV": 27, "2 eV": 13, "3 eV": 8.9, "5 eV": 5.6}, "plasmonic_quality_−ε1/ε2_at_633_nm": 0.46, "colour_CIELAB": {"L*": 77, "a*": 3, "b*": 7, "C*": 8}, "sunlight_absorbed_by_an_opaque_piece_percent": 43, "daylight_through_a_10_nm_film_percent": 37, "width_of_hyperbolic_range_eV": 0.0, "absorption_of_a_small_sphere_in_water_um2_per_um3": {"400 to 700 nm": 24, "700 to 1350 nm": 5.3}, "mean_interband_ε2_from_800_to_2500_nm": 38}, "ground_state": {"method": "r²SCAN", "program": "dft", "energy_above_hull_meV_per_atom": 19, "magnetic_order": "none"}, "notes_on_the_results": {"notes": ["The free electrons' plasma energy is 1.58 eV (1.7 along a, 1.3 along b and 1.7 along c). The plasmon is given for light polarised along c, where the crystal conducts best. That polarisation's ε₁ first rises through zero at 0.28 eV, but with an ε₂ of 121 that is too damped to count as a plasmon. The lowest zero that is sharp, or has little loss, is the plasmon at 12.41 eV.", "For light polarised along c, the ε₂ of the transitions between bands is already over 1 at 0.3 eV, the lowest energy that is looked at, so no onset is given. A clear window, in which it stays under 1 just above the plasmon, is looked for only where the plasmon lies under 5 eV.", "At 633 nm, by axis, ε is −6.6 + 13i along a, −3.1 + 14i along b and −9.0 + 14i along c. Depending on the polarisation, it reflects 59% along a, 52% along b and 64% along c, a contrast of 11 points by the unrounded values.", "The absorption of a small sphere of it in water has no strong, clear peak between 0.5 and 5 eV, but rises to 73 μm² per μm³ by 5 eV. The sphere's plasmon needs ε₁ near −3.5 and a small ε₂.", "From 0.54 eV to 1.29 eV, ε₁ is negative for one polarisation and positive for another, and that is the widest of several such stretches. But to count as hyperbolic it has to be larger in size than ε₂ in both, and no such range is 0.05 eV wide. Within that stretch it comes nearest at 0.76 eV, where ε is 1.7 + 41i along a, 12 + 41i along b and −13 + 46i along c."]}, "run_times": {"this_property": ["r²SCAN single point with independent-particle optics (18 atoms, 5×5×5 k-mesh, 301 bands, k·p interpolation between the k-points): 97 s on 16 vCPUs (AMD EPYC)."]}}